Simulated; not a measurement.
{"material": "amorphous SiO₂", "defect": "Ba in place of Si", "method": "These results are calculated by density functional theory, in the hybrid HSE06 unless a key names another functional. The film is modelled by 6 periodic cells, with no surface, which were chosen from 12 for a low energy, a wide gap and few dangling bonds. First the learned potential PET-MAD-S 1.6 quenched them from the melt at about 80 K/ps, with springs to keep hot anions from pairing. r²SCAN then aged each by keeping whichever of over 100 local disturbances lowered it, and r²SCAN+rVV10 relaxed it to zero stress. Plain r²SCAN then relaxed its atoms once more. Each site is a random Si atom of a cell. The film only relaxes about the defect, and isn't melted or annealed with it, so an impurity that was there during growth may be bonded otherwise. Our plane-wave PAW DFT code relaxed each charge at fixed volume and spin, first in r²SCAN (500 eV) from distorted starts and from the neighbouring charges' structures, and then in HSE06 (450 eV) from the best of those, at the k-point (¼, ¼, ¼), with Γ too for the band edges. Spin–orbit coupling and zero-point motion are left out. Charged cells have Kumagai and Oba's correction, and vertical levels that of Gake et al., both in our own code, with the film's dielectric constants from perturbation theory in r²SCAN, at Γ in one to three of its cells.", "known_error": "In our tests, mostly on vacancies, H and main-group guests in oxides and nitrides, a site's thermodynamic level in HSE06 moved by 0.05 eV in VASP at the same structures (root mean square), by 0.2 in a cell four times as large, and by 0.2 with 60% more starts, which moved a mean of six sites by 0.1. Most hardly moved, and a few by 1 eV or more. Those starts moved HSE06's vertical levels by 0.4 eV, and formation energies in both HSE06 and r²SCAN by 0.2, apart from two sites in Si₃N₄. Where we compared them, HSE06's gaps of such cells lay from about 1.5 eV under measured ones (SiO₂ and AlN) to about 1 over (Nb₂O₅), so whether a level near an edge is in a real film's gap isn't settled.", "check_against_measurements": "In HSE06, eleven vertical levels in amorphous oxides were 0.9 eV from measured absorption, photoemission and detrapping energies (root mean square), which misses our bar of 0.6, though an absorption also has the attraction that these leave out. The error in a change was 1.2 eV, against 2.1 for predicting none. HSE06's thermodynamic levels in two silicate glasses failed against redox potentials in melts: under 80% of pairs were in order, and changes were worse than predicting none. A melt compensates each charge and these cells don't, and the errors follow the defect's charge, by about 1 eV for each unit.", "warnings": ["Some of these results are doubtful; see the notes after them."], "definitions": "A level is the Fermi level at which two relaxed charges are equal in energy, whatever barrier lies between them. A vertical level keeps the atoms of its first charge, and has no attraction between electron and hole. Each method's edges are its own highest filled and lowest empty levels of the same cell with nothing added. They can be tail states, and they and the film's own traps can lie on the miscoordinated atoms that a fast quench leaves. U is the level at which a charge gains an electron less that at which it loses one. It is given only at sites where every carrier is on or beside the defect, and the spin on the Ba changes in both steps with no bond between anions made or broken, so its mean needn't be the difference of the mean levels. A carrier counts as spread if under about half of it lies in a sphere of 15 atoms' volume. So small a cell can't hold a shallow, hydrogen-like state. A state with no unpaired electron is spin-restricted. Each method has its own state of each charge, which is the lowest that it found, except that one with a spread carrier has to be 0.7 eV lower to count, and one with a carrier trapped elsewhere 0.5 eV. Charges that weren't tried can be lower, as the film itself can trap further carriers. A bond is any contact within 0.45 Å of the covalent radii's sum that no third atom bridges at over 80°. Formation energies have the Fermi level at the method's own valence edge, and exchange atoms with bcc Ba and Si. They leave out what the glass itself gained, where undoing the defect shows a gain. If the Ba held all the change, its formal valence would be the charge plus 4. An atom's spin or share is that in its Voronoi cell.", "charges_tried": ["0", "−1", "−2"], "site": "1 of 6", "place_angstrom": [10.56, 10.31, 2.19], "bonds_of_the_Si_that_was_there_in_r2scan": "O at 1.61, O at 1.62, O at 1.62, O at 1.63 Å", "the_host_cells_atoms_by_number_of_bonds_in_r2scan": {"O": {"2": 72}, "Si": {"4": 36}}, "structure_before_relaxing_made_from_the_r2scan_host": {"lattice_angstrom": [[11.376, -0.183, 0.083], [-0.183, 11.779, 0.377], [0.083, 0.377, 11.96]], "positions_angstrom": {"O1": [1.97, 9.82, 11.91], "O2": [2.3, 9.64, 4.19], "O3": [10.48, 2.21, 10.49], "O4": [1.3, 4.61, 3.98], "O5": [5.87, 3.27, 6.01], "O6": [4.55, 8.43, 3.78], "O7": [4.61, 11.02, 4.01], "O8": [11.03, 9.3, 10.87], "O9": [1.16, 7.24, 3.78], "O10": [1.61, 10.75, 9.49], "O11": [3.93, 6.27, 11.7], "O12": [4.97, 10.13, 6.44], "O13": [10.45, 5.49, 7.13], "O14": [9.49, 6.19, 12.12], "O15": [6.29, 6.56, 4.25], "O16": [8.74, 8.62, 4.32], "O17": [3.85, 6.69, 9.14], "O18": [0.23, 9.35, 2.57], "O19": [5.28, 1.68, 1.22], "O20": [6.49, 10.69, 10.13], "O21": [9.2, 9.83, 6.56], "O22": [8.81, 4.47, 2.39], "O23": [4.32, 10.02, 8.95], "O24": [0.41, 2.1, 4.07], "O25": [6.4, 5.69, 6.76], "O26": [2.71, 11.08, 7.15], "O27": [5.01, 6.68, 1.91], "O28": [6.47, 3.86, 8.61], "O29": [10.86, 10.85, 0.69], "O30": [0.01, 9.15, 5.22], "O31": [6.12, 5.9, 10.27], "O32": [1.33, 6.48, 8.06], "O33": [1.57, 1.25, 7.79], "O34": [4.58, 4.18, 1.63], "O35": [8.68, 10.7, 11.4], "O36": [2.53, 0.57, 12.23], "O37": [7.26, 2.81, 3.79], "O38": [0.4, 1.68, 1.44], "O39": [8.39, 0.94, 9.36], "O40": [8.34, 3.88, 6.79], "O41": [9.13, 7.06, 2.36], "O42": [0.98, 3.34, 6.29], "O43": [11.14, 4.56, 11.08], "O44": [3.51, 9.99, 1.9], "O45": [5.22, 8.38, 10.73], "O46": [10.27, 3.97, 5.01], "O47": [10.62, 11.44, 3.35], "O48": [2.98, 8.46, 7.41], "O49": [6.85, 8.41, 2.46], "O50": [8.49, 4.7, 10.19], "O51": [8.59, 6.02, 5.35], "O52": [1.84, 8.19, 9.87], "O53": [10.85, 8.11, 7.69], "O54": [10.34, 6.46, 9.56], "O55": [6.0, 0.86, 5.24], "O56": [10.48, 1.89, 7.87], "O57": [2.49, 5.82, 1.98], "O58": [6.36, 3.37, 11.1], "O59": [7.77, 2.43, 1.17], "O60": [2.82, 2.29, 1.79], "O61": [9.56, 1.97, 2.91], "O62": [0.11, 10.85, 7.28], "O63": [9.08, 9.69, 2.03], "O64": [10.58, 11.65, 9.97], "O65": [0.95, 3.55, 8.92], "O66": [7.04, 0.82, 11.59], "O67": [11.23, 5.51, 2.11], "O68": [4.67, 2.54, 3.69], "O69": [4.29, 10.86, 11.42], "O70": [7.08, 10.49, 5.05], "O71": [1.66, 2.88, 11.32], "O72": [7.17, 8.11, 6.27], "Si73": [8.43, 8.43, 2.76], "Si74": [10.99, 1.27, 2.9], "Si75": [2.52, 7.44, 8.6], "Si76": [9.83, 5.47, 10.72], "Si77": [10.29, 10.69, 11.25], "Si78": [1.83, 1.63, 0.7], "Si79": [5.08, 9.95, 10.34], "Si80": [6.75, 4.14, 7.05], "Si81": [5.96, 2.37, 4.67], "Si82": [9.43, 4.84, 6.08], "Si83": [3.73, 9.78, 3.46], "Si84": [5.6, 11.08, 5.29], "Si85": [8.33, 2.94, 2.59], "Si86": [7.11, 6.62, 5.65], "Si87": [11.09, 6.58, 8.14], "Si88": [2.96, 10.51, 0.49], "Si89": [1.41, 11.43, 8.04], "Si90": [4.35, 2.66, 2.11], "Si91": [10.75, 9.39, 6.72], "Si92": [0.4, 3.38, 10.44], "Si93": [3.75, 9.9, 7.46], "Si94": [4.8, 6.82, 10.46], "Si95": [0.4, 3.55, 4.8], "Si96": [1.25, 9.54, 10.5], "Si97": [0.92, 8.83, 3.95], "Si98": [9.98, 1.26, 9.28], "Si99": [6.57, 1.88, 0.26], "Si100": [9.66, 5.68, 1.75], "Si101": [1.19, 5.85, 2.94], "Si102": [0.66, 2.57, 7.66], "Si103": [8.03, 9.31, 5.59], "Si104": [5.67, 7.51, 3.1], "Si105": [7.53, 11.69, 10.82], "Si106": [3.94, 5.63, 1.33], "Si107": [6.88, 4.48, 10.05], "Ba108": [10.56, 10.31, 2.19]}}, "gap_in_hse06_ev": 7.56, "gap_in_r2scan_ev": 6.42, "levels": [{"charges": "0/−1", "above_valence_edge_in_hse06_ev": 3.54, "below_conduction_edge_in_hse06_ev": 4.02, "above_valence_edge_in_r2scan_ev": 2.41, "notes_on_hse06": ["Here the spin changes on the atoms beside the Ba, and hardly on the Ba itself."]}, {"charges": "−1/−2", "above_valence_edge_in_hse06_ev": 4.29, "below_conduction_edge_in_hse06_ev": 3.27, "above_valence_edge_in_r2scan_ev": 3.52, "notes_on_hse06": ["Here the spin changes on the atoms beside the Ba, and hardly on the Ba itself."]}], "vertical_levels": [{"from_charge": "−1", "to_charge": "0", "above_valence_edge_in_hse06_ev": 1.49, "below_conduction_edge_in_hse06_ev": 6.07}, {"from_charge": "−1", "to_charge": "−2", "above_valence_edge_in_hse06_ev": 6.41, "below_conduction_edge_in_hse06_ev": 1.15}, {"from_charge": "−2", "to_charge": "−1", "above_valence_edge_in_hse06_ev": 2.82, "below_conduction_edge_in_hse06_ev": 4.74}], "states_in_hse06": [{"charge": "0", "unpaired_electrons": 0, "carriers": "on or beside the defect", "lowest_of_the_charges_tried_at_fermi_levels": "below 3.54 eV", "formation_energy_in_r2scan_ev": 5.33, "bonds_of_the_added_Ba": "O at 2.39, O at 2.43, O at 2.76, O at 2.84, O at 2.87, O at 2.97, O at 3.00 Å", "new_bonds_between_anions": ["O18–O47 at 1.46 Å"], "other_minima": [{"uncorrected_energy_over_this_in_hse06_ev": 0.85, "unpaired_electrons": 2}], "unpaired_electrons_tried_in_either_method": [0, 2], "starts": {"HSE06": 3, "r²SCAN": 24}, "largest_force_ev_per_angstrom": 0.021, "relaxed_positions_of_atoms_that_moved_over_0.15_angstrom": {"O2": [2.4, 9.78, 4.28], "O3": [10.33, 2.15, 10.35], "O4": [1.18, 5.22, 4.2], "O6": [4.46, 8.28, 3.78], "O7": [4.77, 10.89, 3.85], "O8": [11.01, 9.4, 10.54], "O9": [0.93, 7.83, 3.27], "O10": [1.65, 10.98, 9.51], "O11": [3.86, 6.44, 11.73], "O13": [10.37, 5.5, 7.36], "O14": [9.39, 6.02, 12.23], "O15": [6.16, 6.4, 4.39], "O16": [8.84, 8.7, 4.08], "O18": [0.07, 10.53, 3.36], "O20": [6.45, 10.75, 10.0], "O21": [9.26, 9.79, 6.41], "O22": [9.22, 3.92, 2.31], "O24": [0.64, 2.55, 4.09], "O27": [5.04, 6.44, 2.01], "O29": [10.94, 11.17, 0.15], "O30": [0.19, 8.93, 5.47], "O33": [1.53, 1.32, 7.53], "O34": [4.2, 4.11, 1.46], "O35": [8.7, 10.84, 11.18], "O36": [2.63, 0.44, 12.22], "O37": [7.42, 2.68, 3.91], "O38": [0.44, 1.2, 1.76], "O39": [8.27, 1.06, 9.14], "O41": [8.71, 6.41, 2.72], "O42": [1.08, 3.65, 6.4], "O43": [11.04, 4.4, 11.16], "O44": [3.45, 9.79, 1.87], "O45": [5.32, 8.35, 10.61], "O46": [10.28, 4.08, 5.16], "O47": [11.38, 11.44, 4.42], "O48": [3.08, 8.43, 7.28], "O49": [6.82, 8.23, 2.59], "O50": [8.51, 4.85, 10.07], "O51": [8.57, 6.05, 5.51], "O52": [1.89, 8.37, 9.69], "O53": [10.67, 8.11, 7.84], "O54": [10.53, 6.48, 9.79], "O56": [10.47, 2.13, 7.73], "O57": [2.42, 6.03, 2.04], "O58": [6.73, 3.44, 11.31], "O59": [7.92, 1.87, 1.43], "O60": [2.82, 2.02, 1.88], "O61": [9.71, 1.49, 3.27], "O63": [9.22, 8.71, 1.48], "O64": [10.39, 11.68, 9.47], "O65": [1.02, 3.41, 9.06], "O68": [4.8, 2.67, 3.61], "O71": [1.4, 2.68, 11.56], "O72": [7.18, 8.16, 6.1], "Si73": [8.45, 8.01, 2.62], "Si74": [11.32, 1.19, 3.35], "Si77": [10.34, 10.84, 10.89], "Si78": [1.77, 1.35, 0.82], "Si82": [9.39, 4.88, 6.25], "Si85": [8.55, 2.55, 2.77], "Si88": [2.96, 10.36, 0.46], "Si92": [0.29, 3.22, 10.51], "Si95": [0.48, 3.96, 4.93], "Si96": [1.25, 9.66, 10.39], "Si97": [0.9, 9.23, 4.09], "Si98": [9.87, 1.34, 9.02], "Si99": [6.7, 1.81, 0.34], "Si100": [9.62, 5.42, 1.84], "Si101": [1.09, 6.24, 2.91], "Si103": [8.11, 9.28, 5.4], "Si104": [5.63, 7.34, 3.19], "Si105": [7.51, 11.77, 10.61], "Ba108": [9.21, 11.07, 1.85]}}, {"charge": "−1", "unpaired_electrons": 1, "carriers": "on or beside the defect", "lowest_of_the_charges_tried_at_fermi_levels": "above 3.54 eV and below 4.29 eV", "formation_energy_in_r2scan_ev": 7.74, "correction_included_in_hse06_ev": 0.2, "bonds_of_the_added_Ba": "O at 2.41, O at 2.48, O at 2.58, O at 2.85, O at 2.90, O at 2.92, O at 3.00, O at 3.05, O at 3.11 Å", "atoms_with_most_spin": [{"atom": "O18", "spin": 0.57, "from_the_added_atom_angstrom": 2.6, "bonds": "Si at 1.61, Ba at 2.58 Å"}, {"atom": "O47", "spin": 0.4, "from_the_added_atom_angstrom": 3.0, "bonds": "Si at 1.59, Ba at 3.00 Å"}], "unpaired_electrons_tried_in_either_method": [1], "starts": {"HSE06": 3, "r²SCAN": 10}, "largest_force_ev_per_angstrom": 0.015, "relaxed_positions_of_atoms_that_moved_over_0.15_angstrom": {"O2": [2.39, 9.74, 4.34], "O3": [10.29, 2.14, 10.35], "O4": [1.28, 5.14, 4.24], "O6": [4.47, 8.29, 3.87], "O7": [4.74, 10.9, 3.9], "O8": [11.01, 9.41, 10.57], "O9": [1.16, 7.65, 3.31], "O10": [1.64, 10.95, 9.48], "O13": [10.37, 5.51, 7.34], "O15": [6.15, 6.35, 4.35], "O16": [8.78, 8.78, 3.97], "O18": [0.19, 10.09, 2.92], "O21": [9.25, 9.75, 6.37], "O22": [9.05, 3.99, 2.22], "O24": [0.68, 2.54, 4.14], "O27": [4.89, 6.49, 2.04], "O29": [11.03, 11.21, 0.11], "O30": [0.14, 8.86, 5.35], "O33": [1.5, 1.3, 7.52], "O34": [4.37, 4.09, 1.42], "O35": [8.74, 10.9, 11.22], "O36": [2.65, 0.44, 12.3], "O37": [7.37, 2.7, 3.87], "O38": [0.47, 1.21, 1.85], "O39": [8.25, 1.03, 9.11], "O41": [8.69, 6.47, 2.68], "O42": [1.07, 3.66, 6.46], "O43": [11.04, 4.39, 11.15], "O44": [3.47, 9.75, 1.92], "O46": [10.31, 4.1, 5.14], "O47": [11.07, 11.5, 4.5], "O49": [6.73, 8.21, 2.55], "O50": [8.52, 4.87, 10.1], "O52": [1.88, 8.35, 9.71], "O53": [10.7, 8.11, 7.78], "O54": [10.55, 6.48, 9.75], "O56": [10.45, 2.12, 7.74], "O57": [2.35, 5.75, 1.93], "O58": [6.71, 3.44, 11.31], "O59": [7.92, 1.83, 1.4], "O60": [2.82, 2.09, 1.85], "O61": [9.72, 1.65, 3.26], "O63": [9.05, 8.75, 1.33], "O64": [10.4, 11.67, 9.46], "O65": [1.01, 3.35, 9.09], "O66": [7.0, 0.82, 11.44], "O68": [4.77, 2.65, 3.62], "O69": [4.32, 10.71, 11.48], "O71": [1.36, 2.64, 11.58], "O72": [7.17, 8.15, 6.0], "Si73": [8.36, 8.06, 2.53], "Si74": [11.29, 1.17, 3.46], "Si77": [10.36, 10.87, 10.91], "Si78": [1.75, 1.34, 0.87], "Si85": [8.52, 2.58, 2.73], "Si88": [2.96, 10.36, 0.52], "Si92": [0.27, 3.18, 10.54], "Si95": [0.51, 3.92, 4.96], "Si96": [1.25, 9.66, 10.4], "Si97": [0.92, 9.12, 3.97], "Si98": [9.85, 1.32, 9.02], "Si99": [6.69, 1.79, 0.33], "Si100": [9.59, 5.46, 1.83], "Si101": [1.13, 6.1, 2.92], "Si103": [8.11, 9.3, 5.33], "Si104": [5.57, 7.33, 3.2], "Si105": [7.52, 11.75, 10.62], "Ba108": [9.46, 11.03, 2.02]}}, {"charge": "−2", "unpaired_electrons": 0, "lowest_of_the_charges_tried_at_fermi_levels": "above 4.29 eV", "formation_energy_in_r2scan_ev": 11.26, "correction_included_in_hse06_ev": 1.22, "bonds_of_the_added_Ba": "O at 2.43, O at 2.46, O at 2.56, O at 2.71, O at 2.81, O at 2.92, O at 3.01, O at 3.14 Å", "unpaired_electrons_tried_in_either_method": [0], "starts": {"HSE06": 2, "r²SCAN": 8}, "largest_force_ev_per_angstrom": 0.024, "relaxed_positions_of_atoms_that_moved_over_0.15_angstrom": {"O2": [2.17, 9.77, 4.15], "O3": [10.25, 2.15, 10.36], "O4": [1.34, 4.81, 4.11], "O6": [4.4, 8.41, 4.08], "O8": [11.02, 9.46, 10.61], "O9": [1.46, 7.32, 3.53], "O10": [1.61, 10.91, 9.37], "O11": [3.94, 6.48, 11.8], "O13": [10.35, 5.57, 7.26], "O15": [6.0, 6.32, 4.45], "O16": [8.52, 8.73, 3.83], "O18": [0.08, 9.3, 2.5], "O21": [9.2, 9.67, 6.24], "O22": [8.9, 4.03, 2.09], "O24": [0.63, 2.3, 4.38], "O25": [6.45, 5.71, 6.94], "O27": [4.34, 6.43, 2.42], "O29": [11.15, 11.3, 0.05], "O30": [0.05, 8.75, 5.18], "O33": [1.48, 1.26, 7.44], "O34": [4.41, 4.1, 1.4], "O35": [8.82, 11.04, 11.22], "O36": [2.72, 0.46, 12.37], "O37": [7.41, 2.69, 3.85], "O38": [0.58, 1.03, 2.04], "O39": [8.25, 1.04, 9.07], "O41": [8.5, 6.49, 2.53], "O42": [1.08, 3.69, 6.52], "O43": [11.08, 4.41, 11.06], "O44": [3.56, 9.73, 1.91], "O45": [5.3, 8.37, 10.58], "O46": [10.34, 4.07, 5.13], "O47": [10.67, 11.43, 4.55], "O48": [3.14, 8.46, 7.4], "O49": [6.4, 8.02, 2.47], "O50": [8.53, 4.89, 10.12], "O52": [1.84, 8.33, 9.74], "O54": [10.53, 6.51, 9.67], "O56": [10.46, 2.18, 7.75], "O57": [2.09, 5.46, 1.68], "O58": [6.7, 3.47, 11.33], "O59": [7.89, 1.79, 1.38], "O60": [2.82, 2.14, 1.87], "O61": [9.79, 1.79, 3.12], "O62": [0.16, 10.71, 7.08], "O63": [8.52, 8.82, 1.16], "O64": [10.44, 11.72, 9.41], "O65": [1.07, 3.21, 9.16], "O66": [6.94, 0.85, 11.36], "O67": [10.99, 5.58, 2.41], "O68": [4.81, 2.68, 3.61], "O69": [4.41, 10.76, 11.51], "O71": [1.27, 2.64, 11.73], "O72": [7.12, 8.13, 5.99], "Si73": [8.03, 8.04, 2.39], "Si74": [11.19, 1.03, 3.58], "Si77": [10.43, 10.97, 10.89], "Si78": [1.74, 1.31, 0.97], "Si85": [8.51, 2.59, 2.65], "Si88": [3.03, 10.38, 0.54], "Si89": [1.36, 11.43, 7.85], "Si91": [10.75, 9.3, 6.51], "Si92": [0.26, 3.14, 10.58], "Si95": [0.51, 3.77, 5.0], "Si96": [1.25, 9.68, 10.38], "Si97": [0.85, 8.85, 3.76], "Si98": [9.84, 1.35, 9.0], "Si100": [9.51, 5.5, 1.81], "Si103": [8.01, 9.28, 5.25], "Si104": [5.3, 7.29, 3.35], "Si105": [7.54, 11.78, 10.61], "Si106": [3.66, 5.52, 1.32], "Ba108": [9.72, 10.75, 2.11]}}], "notes_on_the_results": {"warnings": ["HSE06 often shares a hole between two O in silica, as at five of our six sites of Al there, where spin resonance finds it on one."]}}